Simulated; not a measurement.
{"formula": "PbCuSF", "space_group": "P4/nmm", "property": "band gap", "method": {"name": "HSE06, without phonons or spin–orbit coupling, but for the values that name the coupling", "program": "dft", "known_error": "In our tests on ten halides of Tl or Pb, HSE06 without spin–orbit coupling missed the measured gap by 0.3 eV on average, either way."}, "notes": ["HSE06's band edges were sought on its k-mesh, at points where the ground state's bands lie at or near their edges, and where its own levels pointed to a narrower gap. So a place that symmetry doesn't fix is usually taken from those bands, and is only rough.", "The change that spin–orbit coupling makes to the gap is from HSE06 made self-consistent with it.", "In our tests on five halides of Tl or Pb, HSE06's gap with the coupling was 0.4 to 1.0 eV narrower than the measured one.", "Coordinates of k are in the reciprocal axes of the conventional cell."], "values": {"band_gap_eV": 1.9, "gap_type": "indirect", "valence_top_at": "near k = (0.13, 0.13, 0.46)", "conduction_bottom_at": "Z", "least_direct_gap_eV": 2.14, "least_direct_gap_at": "Z", "band_gap_with_spin_orbit_eV": 1.7, "least_direct_gap_with_spin_orbit_eV": 1.94}, "structure": {"origin_choice": 2, "cell": {"a": 3.937, "c": 8.819}, "sites": [["Pb", "2c", 0.25, 0.25, 0.3232], ["Cu", "2a", 0.75, 0.25, 0], ["S", "2c", 0.25, 0.25, 0.8431], ["F", "2b", 0.75, 0.25, 0.5]], "relaxed_in": "r²SCAN", "starting_structure": "a calculated one, made by putting other elements into a structure from the Materials Project or the Crystallography Open Database and relaxing it with the learned potential PET-OMat"}, "ground_state": {"method": "r²SCAN", "program": "dft", "energy_above_hull_meV_per_atom": 13, "band_gap_eV": 1.32, "band_gap_with_spin_orbit_eV": 1.06, "magnetic_order": "none"}, "notes_on_the_results": {"notes": ["At their nearest, the two edges' k-points lie 0.30 Å⁻¹ apart."]}, "run_times": {"this_property": ["HSE06 single point with band energies, 2 runs (8 atoms): 12 s (36 k-points, bands at 4 k-points) and 38 s (147 k-points, bands at 8 k-points) on 16 vCPUs (Intel Xeon).", "HSE06+SOC single point with band energies (8 atoms, 36 k-points, bands at 4 k-points): 96 s on 16 vCPUs (Intel Xeon).", "Together these used 39 vCPU-minutes."]}}